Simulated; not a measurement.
{"formula": "MgZrTi2", "space_group": "P4mm", "property": "relaxed structure and formation energy", "method": {"name": "r²SCAN", "program": "dft", "known_error": "On alloys and other crystals with few anions or none in our tests, it missed measured formation enthalpies by 0.05 eV per atom and volumes by 1.5% on average. Its competing phases and elements may have used any of our builds. Put on one zero, their energies agreed within 0.13 meV per atom in nine of ten, but about one magnetic run in fifty ended in another state."}, "notes": ["A learned potential took the relaxation's first steps, and DFT finished it. No distortion of lower symmetry was looked for, except any that an order of spins or orbitals brings, so the crystal may be unstable against one.", "The hull is built from a list of measured and predicted phases of these elements, in the same method. Most of those were relaxed by a learned potential and then loosely by DFT, which in a few left the potential's cell as it was.", "In our tests the cohesive energies of 22 transition metals missed by 0.4 eV per atom on average, and a compound carries its elements' errors in proportion.", "The states at the Fermi level are averaged over about 0.1 eV.", "A label such as Ti1 counts that element's sites, in the structure's order.", "The formation energy is relative to hcp Mg, ω-Zr (lower in r²SCAN than its usual form) and ω-Ti (lower in r²SCAN than its usual form).", "Our list of phases has no other structure of this formula, so none was compared."], "values": {"formation_energy_eV_per_atom": 0.045, "energy_above_hull_meV_per_atom": 57, "cohesive_energy_eV_per_atom": 4.15, "band_gap_eV": 0.0, "states_at_fermi_level_per_eV_per_atom": 0.74, "unenhanced_sommerfeld_coefficient_mJ_per_K2_per_mol_of_atoms": 1.75, "density_g_per_cm3": 4.39, "volume_Å3_per_atom": 19.99, "magnetic_order": "none", "dimensions_of_bonding": 3, "is_polar": true, "nearest_neighbours_Å": {"Ti–Ti": 2.84, "Mg–Mg": 2.95, "Zr–Zr": 2.95}, "neighbours": {"Mg": "4 Mg at 2.95 Å, 4 Ti at 3.21 Å and 4 Zr at 3.35 Å [cuboctahedron]", "Zr": "4 Zr at 2.95 Å, 4 Ti at 3.02 Å and 4 Mg at 3.35 Å [cuboctahedron]", "Ti1": "8 Ti (4 at 2.84 and 4 at 2.95 Å) and 4 Zr at 3.02 Å [cuboctahedron]", "Ti2": "8 Ti (4 at 2.84 and 4 at 2.95 Å) and 4 Mg at 3.21 Å [cuboctahedron]"}, "lowest_mixture_of_other_formulas": [{"formula": "MgZr", "space_group": "P4/nmm", "share_of_atoms": 0.5, "formation_energy_eV_per_atom": -0.023, "structure_is_from": "OQMD"}, {"formula": "Ti", "share_of_atoms": 0.5}], "energy_above_that_mixture_meV_per_atom": 57}, "structure": {"cell": {"a": 2.953, "c": 9.172}, "sites": [["Mg", "1a", 0, 0, 0], ["Zr", "1b", 0.5, 0.5, 0.2861], ["Ti", "1a", 0, 0, 0.5246], ["Ti", "1b", 0.5, 0.5, 0.734]], "relaxed_in": "r²SCAN", "before_relaxation": {"source": "a calculated one from the Alexandria database", "space_group": "P4mm", "cell": {"a": 2.966, "c": 9.082}, "sites": [["Mg", "1a", 0, 0, 0], ["Zr", "1b", 0.5, 0.5, 0.2854], ["Ti", "1a", 0, 0, 0.525], ["Ti", "1b", 0.5, 0.5, 0.7349]]}}, "notes_on_the_results": {"notes": ["No lower state came from starting with parallel or opposed spins."]}, "run_times": {"relaxation_and_ground_state": ["The learned potential PET-MAD, first guess at the structure, which DFT may not use (4 atoms): 13 s on 4 vCPUs (AMD EPYC).", "r²SCAN single point, 10 runs: from 4 s (4 atoms, 392 k-points, light settings) to 23 s (8 atoms, 196 k-points, spin-polarised, light settings) on 4 vCPUs (AMD EPYC), summing to 2.1 min.", "r²SCAN relaxation (4 atoms, 432 k-points, 7 steps): 14 s on 4 vCPUs (AMD EPYC).", "r²SCAN relaxation (4 atoms, 2,420 k-points, 4 steps): 14 s on 16 vCPUs (AMD EPYC).", "r²SCAN single point with band energies (4 atoms, 588 k-points, bands at 247 k-points): 11 s on 4 vCPUs (AMD EPYC).", "Together these used 15 vCPU-minutes."]}}